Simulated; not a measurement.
{"formula": "Ba3SrN2F2", "space_group": "Cm", "property": "electronic permittivity and Born charges", "method": {"name": "HSE06 perturbation theory, with the ions held, on the structure from r²SCAN", "program": "dft", "known_error": "In our tests of HSE06 on 19 crystals without moments, the electronic permittivity was typically 2% from the measured one, and at worst 35% too low."}, "notes": ["The indices and the reflectance, at normal incidence, hold well below the gap and above the vibrations, and the polarisability is by Clausius and Mossotti's relation. A single permittivity is a mean over directions, and the single index and the reflectance follow from the mean electronic permittivity. The principal indices are listed lowest first, and the birefringence is their spread.", "Tensors have x along a and y in the plane of a and b, and a Born tensor is that of the atom at its site's listed position, with a row for each direction of the field. An element's sites are numbered in the structure's order.", "The structure's stability wasn't tested in HSE06.", "The remaining notes are on the crystal's structure and ground state.", "The gap in r²SCAN is typically 20 to 30% too narrow, by our tests."], "caution": "Some of these results are doubtful; see the notes after them.", "structure": {"cell": {"a": 13.252, "b": 3.918, "c": 6.832, "beta": 99.78}, "sites": [["Ba", "2a", 0, 0, 0], ["Ba", "2a", 0.2276, 0, 0.7363], ["Ba", "2a", 0.4973, 0, 0.4917], ["Sr", "2a", 0.7211, 0, 0.2358], ["N", "2a", 0.1115, 0, 0.3585], ["N", "2a", 0.6103, 0, 0.8665], ["F", "2a", 0.3428, 0, 0.1334], ["F", "2a", 0.8486, 0, 0.5698]], "relaxed_in": "r²SCAN", "starting_structure": "a calculated one, made by putting other elements into a structure from the Materials Project or the Crystallography Open Database and relaxing it with the learned potential PET-OMat"}, "values": {"electronic_permittivity": 4.41, "refractive_index": 2.1, "principal_refractive_indices": [1.956, 2.162, 2.174], "birefringence": 0.219, "reflectance_below_the_gap": 0.126, "electronic_polarisability_Å3_per_formula_unit": 22.2, "electronic_permittivity_tensor": [[3.84, 0, -0.11], [0, 4.67, 0], [-0.11, 0, 4.71]], "born_charges_e": [{"site": "Ba1", "mean": 2.47, "tensor": [[1.9, 0, -0.12], [0, 2.67, 0], [-0.17, 0, 2.83]]}, {"site": "Ba2", "mean": 2.57, "tensor": [[2.18, 0, -0.14], [0, 2.72, 0], [-0.14, 0, 2.81]]}, {"site": "Ba3", "mean": 2.5, "tensor": [[2.17, 0, -0.08], [0, 2.74, 0], [-0.12, 0, 2.59]]}, {"site": "Sr", "mean": 2.29, "tensor": [[2.08, 0, -0.07], [0, 2.43, 0], [-0.01, 0, 2.35]]}, {"site": "N1", "mean": -3.19, "tensor": [[-2.04, 0, 0.15], [0, -3.53, 0], [0.02, 0, -3.99]]}, {"site": "N2", "mean": -3.23, "tensor": [[-2.23, 0, 0.42], [0, -3.96, 0], [0.57, 0, -3.49]]}, {"site": "F1", "mean": -1.68, "tensor": [[-1.99, 0, -0.16], [0, -1.45, 0], [-0.11, 0, -1.6]]}, {"site": "F2", "mean": -1.73, "tensor": [[-2.07, 0, 0.01], [0, -1.6, 0], [-0.04, 0, -1.51]]}]}, "ground_state": {"method": "r²SCAN", "program": "dft", "energy_above_hull_meV_per_atom": 3, "magnetic_order": "none"}, "notes_on_the_results": {"notes": ["Where the gap without exact exchange is narrow or closed, as it is here, HSE06's electronic permittivity can be far off."]}, "run_times": {"this_property": ["HSE06 single point (8 atoms, 60 k-points): 13 s on 16 vCPUs (AMD EPYC).", "HSE06 DFPT permittivity and Born charges with their ground state (8 atoms, 60 k-points, further k-points of its own for the field's response): 75 s on 16 vCPUs (AMD EPYC).", "Together these used 23 vCPU-minutes."]}}